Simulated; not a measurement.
{"formula": "KTaO3", "space_group": "Pm-3m", "property": "the elastic constants, and the bulk, shear and Young's moduli", "method": {"name": "small strains, starting from the crystal as relaxed in SCAN", "program": "VASP 6.6.1", "run_in": "SCAN", "as_run": ["VASP strained the relaxed crystal, in SCAN."], "in_general": "The cell is strained slightly along each independent direction, its atoms are relaxed, and the elastic constants are read from the stresses, in the ground state's own method and magnetic order. The moduli are Hill's means for a dense polycrystal at 0 K. They say how a perfect crystal gives at first, and nothing of when it yields or breaks. Our DFT code, VASP or ABINIT gives the forces and stresses, and our own scripts fit the constants to them. Outside our DFT code they also relax the atoms, and they correct VASP's stress for its cutoff."}, "notes": ["VASP strained the relaxed crystal, in SCAN."], "structure": {"cell": {"a": 3.978}, "sites": [["K", "1a", 0, 0, 0], ["Ta", "1b", 0.5, 0.5, 0.5], ["O", "3c", 0, 0.5, 0.5]], "relaxed_in": "SCAN", "starting_structure": "a measured one from the Crystallography Open Database"}, "values": {"bulk_modulus_in_GPa": 214, "shear_modulus_in_GPa": 137, "Young's_modulus_in_GPa": 339}, "notes_on_the_results": {"notes": ["Elastic constants in GPa (atoms relaxed under strains of about 1%): C₁₁ = 472, C₁₂ = 85.8, C₄₄ = 109.", "A polycrystal, by Hill's mean: bulk modulus 214 GPa, shear modulus 137 GPa, Young's modulus 339 GPa, Poisson's ratio 0.24."]}, "run_times": {"this_calculation": ["The learned potential PET-OMat, finite-difference Hessian to precondition DFT's relaxation, 2 runs (5 atoms): 1 s each on 4 vCPUs (AMD EPYC).", "VASP, SCAN relaxation in a fixed cell for the elastic constants, 2 runs (5 atoms, 250 k-points, 1 step): 41 to 42 s each on 4 vCPUs (Intel Xeon).", "Together these used 5.7 vCPU-minutes."]}}